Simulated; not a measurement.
{"formula": "Ga7AlAs8", "space_group": "F-43m", "property": "point defect", "of": {"defect": "O on As's site", "site": ["As", "16e", 0.3751, 0.3751, 0.3751]}, "method": {"name": "r²SCAN supercell at one k-point, searched from several starting structures in PBEsol, corrected for its size, and set against HSE06's band edges, with the energies of the states that are stable or nearly so from a larger supercell of 128 atoms", "program": "VASP 6.6.1, with our DFT code for the band edges and the permittivity, and pydefect 0.10.1 for the correction", "known_error": "Twenty donors' levels were 0.15 eV from measured ones on average, but the seven deeper than 0.1 eV were 0.4 off and the worst 1.4; formation energies were 0.5 eV off for Schottky and Frenkel pairs, nearly all in halides, and a like calculation of neutral oxygen vacancies was 0.8 eV off; those tests had no larger supercell."}, "notes": ["O₂ is taken as no richer than at 1000 K and 1 bar, and all else is at 0 K."], "caution": "Some of these results are doubtful; see the notes after them.", "structure": {"cell": {"a": 11.337}, "sites": [["Ga", "4a", 0, 0, 0], ["Ga", "24g", 0.0002, 0.25, 0.25], ["Al", "4b", 0.5, 0.5, 0.5], ["As", "16e", 0.3751, 0.3751, 0.3751], ["As", "16e", 0.875, 0.875, 0.875]], "relaxed_in": "r²SCAN", "starting_structure": "an ordered model of a disordered alloy, made by putting other elements into a structure from the Materials Project or the Crystallography Open Database and relaxing it with the learned potential PET-OMat"}, "values": {"host_band_gap_eV": 1.46, "stable_charges": [1, 0, -1], "transition_levels": [{"charges": "+1/0", "above_valence_band_eV": 0.66, "below_conduction_band_eV": 0.8}, {"charges": "0/-1", "above_valence_band_eV": 0.82, "below_conduction_band_eV": 0.64}], "formation_energy_with_fermi_level_at_valence_band_top_eV": {"+1": 3.05, "0": 3.71, "-1": 4.53}, "formation_energy_with_fermi_level_in_mid_gap_eV": 3.71, "growth_for_these_energies": {"favours_the_defect": "most", "chemical_potentials_from_elements_at_0_K_eV": {"O": -5.28, "As": -0.91}, "in_equilibrium_with": ["elemental Ga", "solid GaAs from the Materials Project", "solid Al₂O₃ from the Materials Project"]}, "unpaired_electrons": {"+1": 0, "0": 1, "-1": 0}, "capture_of_a_carrier": {"charge_before": 1, "captures": "electron", "zero_phonon_line_eV": 0.8, "relaxation_energy_eV": 0.31, "mean_phonon_energy_meV": 18, "huang_rhys_factor": 17.4, "classical_barrier_to_nonradiative_capture_eV": 0.2, "emission_peak_if_radiative_eV": 0.49, "emission_width_at_300_K_eV": 0.3}}, "ground_state": {"method": "r²SCAN", "program": "our DFT code", "energy_above_hull_meV_per_atom": 1, "magnetic_order": "none"}, "notes_on_the_results": {"notes": ["Charges from +1 to −1 were calculated, in a supercell of 64 atoms whose images lie 11.3 Å apart. There, at one mean-value k-point, away from Γ, VASP relaxed 19 defect structures with PBEsol, and then, with r²SCAN, the best at each charge that the defect held. A relaxation stops, often at its first step in the second functional, once it is predicted to gain under 4 meV more in the first or 8 meV in the second, and that gain is counted. One that runs out of steps may have up to 50 meV left. The size correction (after Kumagai and Oba) uses a static permittivity of 13.1. Each of two sites of As had its own search through the charges. The numbers here are for the site As1, on which the defect costs least in r²SCAN, to within 0.05 eV, at a charge of 0.", "Aligned by the mean electrostatic potential, HSE06's valence-band top lies 0.17 eV below r²SCAN's, and its conduction-band bottom 0.23 eV above r²SCAN's, whose gap is 1.06 eV with the supercell's settings. Unless it is said below, a deep level stays put while those edges move, so its depth changes by that edge's shift.", "With r²SCAN, VASP also relaxed the states that are stable or nearly so in a larger supercell, of 128 atoms whose images lie 16.0 Å apart, and corrected them likewise. That changed their energies by +0.01 eV at +1, 0.00 eV at 0 and −0.07 eV at −1. The results include those changes, while the structures, the relaxation that follows a capture and any other state's energy are the first cell's. Counting from the valence-band top, the first cell alone gave (+1/0) at 0.67 eV; (0/−1) at 0.89 eV.", "At a charge of +1, it has 1 Al at 1.89 Å and 3 Ga at 2.29 to 2.38 Å, where As had 3 Ga at 2.45 Å and 1 Al at 2.45 Å. At a charge of 0, with one unpaired electron and 38% of the atoms' spin on one Ga, it has 1 Al at 1.84 Å and 2 Ga at 2.04 to 2.14 Å, where As had 3 Ga at 2.45 Å and 1 Al at 2.45 Å, and lies 0.5 Å off the site. At a charge of −1, it has 1 Al at 1.78 Å and 2 Ga at 1.96 to 2.22 Å, where As had 3 Ga at 2.45 Å and 1 Al at 2.45 Å, and lies 0.8 Å off the site, and one Ga atom has moved 0.8 Å towards the defect's site.", "These energies put the crystal 1 meV per atom above its competing phases of other formulas, which is within the functional's error, so it is taken as level with them, which narrows the chemical potentials' range or fixes them.", "At a charge of +1 the defect can capture an electron from the conduction-band bottom, which frees 0.80 eV. The atoms then move, by 3.8 amu^½ Å in mass-weighted distance, and give 0.31 eV to phonons, so the emission peaks at 0.49 eV. By the forces that set off that motion, the phonons' mean energy is 18 meV, and so the Huang–Rhys factor is 17. That makes the band 0.17 eV wide at half its height in the cold, and 0.30 eV at 300 K. The two states' parabolas cross 0.20 eV up, which is the classical barrier to capture without light. Any error in HSE06's gap passes into these energies. Stiff modes rule the phonons' mean energy, so the Huang–Rhys factor is a lower bound. In our tests in GaN, this method's emission peaks were 0.15 to 0.9 eV too low.", "The levels on the other site are only for information, and are from r²SCAN's energies in the first supercell, counted from HSE06's valence-band top. On As2 it costs 0.53 eV more in mid-gap, and has (+1/0) at 0.82 eV; (0/−1) at 1.10 eV.", "The charge 0 is stable by only 0.08 eV, which is within this method's error, so it may not be stable at all. Only the nearest neighbours are listed, so longer bonds may be left out. An element's sites are numbered in the order in which the structure lists them.", "The remaining notes are on the crystal's structure and ground state.", "At its size, the gap in r²SCAN is typically 20 to 40% too narrow, by our tests, and can be under half the real one."]}, "run_times": {"this_property": ["Our DFT code, r²SCAN single point (16 atoms, 3×3×3 k-mesh): 10 s on 4 vCPUs (AMD EPYC).", "Our DFT code, HSE06 single point (16 atoms, 4×4×4 k-mesh): 46 s on 16 vCPUs (AMD EPYC).", "Our DFT code, r²SCAN single point with band energies (16 atoms, 4×4×4 k-mesh, bands at 4 k-points): 15 s on 4 vCPUs (AMD EPYC).", "Our DFT code, r²SCAN DFPT Γ-point phonons, permittivity and Born charges with their ground state (16 atoms, 4×4×4 k-mesh, 7×7×7 k-mesh for the density and further k-points of its own for the field's response): 89 s on 16 vCPUs (AMD EPYC).", "pydefect, finite-size charge corrections, 21 runs: 2 to 3 s each on 4 vCPUs, summing to 50 s.", "Its runs, timed or not, include those on the perfect crystal, and any on an element, but not those behind its hull of competing phases."]}}